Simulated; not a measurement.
{"series": "Scattering at W(110), with roughness on the atoms' scale", "what_changes": "the roughness", "about": "These values are gathered from the members' own records, and the series may have further members that aren't given here. A pair of members is compared in the methods that have both. The methods disagree on it if two put it in opposite orders, each by more than any stated margin, and it's otherwise too close to tell if one is within that margin. Signs are counted likewise. A percentage is null where the mean size is within the margin. Agreement between methods doesn't show that they're right.", "quantities": [{"quantity": "drift_lost", "methods_and_checks": ["Plane-wave PAW DFT in the DFT code gave the probabilities with which the face reflects each Bloch state at the Fermi level of a half-infinite crystal into each other one. Boltzmann's equation then gave what that costs a current along the face, with the crystal's own band velocities and one mean free path for all states. Nothing is fitted. Structures were relaxed in r²SCAN (with rVV10 under a sheet), in cells about 1 nm wide, but for steps and ordered layers. A learned potential first relaxed any defects and roughness, and annealed or melted any cover that was laid at random, which may have ordered. All methods share those structures. Faces and their endings were chosen by their geometry, and not by their energies. drift_lost is 0 for a face that keeps every electron's velocity along it, and 1 for a diffuse one, and it passes 1 where electrons are turned back. One minus it is the specularity that gives a thick film the same resistivity under Fuchs' boundary condition on this crystal's own Fermi surface. That isn't the one that the free-electron formula would fit, nor the share that keeps its wavevector. The added resistivity times the thickness is for one such face on a film that is much thicker than the mean free path, and doesn't depend on that path. Both are means over the current's directions in the face, unless one is named. A point defect's cross-section is the rise in drift_lost over the flat bare face's, times the area for each defect. The atoms are frozen. Left out are roughness on scales beyond the cell, any conduction by surface states or by a covering layer itself, collisions while an electron lingers at the face, and a thin film's own quantised bands. This method missed its lab check. The main method differed from 14 measured rises in resistivity of thin single-crystal films, of 6 elemental metals, by a factor of 1.8 on average (all too low), with a guessed roughness or cover and the other face diffuse. In the one magnet it was over fourfold too low. It differed from 12 measured effects of covering or roughening a face by a factor of 2.0 on average, and on differences between one metal's covers did hardly better than predicting none. Nearly all of those measurements are from one laboratory. No compound has a firm check. Earlier calculations of scattering at faces missed too. For adsorbates in eight small cells, a cutoff of 570 eV, a thicker slab and a denser self-consistent mesh each moved drift_lost by at most 1.5%, four times the summed k-points by at most 3% (but one bare face's by 7%), and a deeper and finer relaxation by at most 6%. Cells 1.5 times as wide moved it by at most 3% for four rough faces and by +13% for an oxidised one, and raised four lone adsorbates' cross-sections by 0 to 23%. A smearing of 0.2 eV can itself change a face's reflections. Quantum wave packets, in tight-binding models fitted to DFT, were run on wide unrelaxed films 4 to 10 nm thick, with a lifetime of 15 fs. Their rise over the bulk's resistivity was the following multiple of this model's for the same finite film: 1.07 to 1.4 for rough Cu(111) and Cu(100), 1.4 to 1.6 for rough Rh(111), 1.6 to 2.4 for rough Mo(100), 0.8 to 0.9 for flat Cu(111), 1.2 to 1.3 for flat Rh(111), and 1.6 to 1.9 for flat Mo(100). On flat Cu(100) they gave a rise of 2 to 4%, where this model gives under 0.5%."], "members": [{"member": "flat and bare", "r²SCAN": 0.041, "PBEsol": 0.06, "LAK": 0.028, "PBEsol+SOC": 0.067}, {"member": "a quarter of a further layer, on random sites", "note": "A whole layer of the conductor is 2.24 Å thick.", "r²SCAN": 0.68, "PBEsol": 0.706, "LAK": 0.67, "PBEsol+SOC": 0.713}, {"member": "half of a further layer, on random sites", "note": "A whole layer of the conductor is 2.24 Å thick.", "r²SCAN": 0.686, "PBEsol": 0.725, "LAK": 0.651, "PBEsol+SOC": 0.712}, {"member": "three quarters of a further layer, on random sites", "note": "A whole layer of the conductor is 2.24 Å thick.", "r²SCAN": 0.622, "PBEsol": 0.643, "LAK": 0.632, "PBEsol+SOC": 0.658}, {"member": "about half of a further layer, on the sites nearest to one point", "note": "It has one in each 114 Å². A whole layer of the conductor is 2.24 Å thick.", "r²SCAN": 0.703, "PBEsol": 0.732, "LAK": 0.685, "PBEsol+SOC": 0.741}, {"member": "about one further layer's atoms, heaped two layers high about one point", "note": "It has one in each 114 Å². A whole layer of the conductor is 2.24 Å thick.", "r²SCAN": 0.672, "PBEsol": 0.694, "LAK": 0.654, "PBEsol+SOC": 0.719}, {"member": "half of a further layer, as a strip between two straight steps", "note": "A whole layer of the conductor is 2.24 Å thick. Its steps are about 12.9 Å apart.", "r²SCAN": 0.512, "PBEsol": 0.525, "LAK": 0.487, "PBEsol+SOC": 0.535}], "agreement": {"margin": 0.02, "all methods": {"on_each_member's_sign": {"agree": 7, "disagree": 0}, "on_each_pair's_order": {"agree": 15, "disagree": 0, "too_close_to_tell": 6}}, "PBEsol against r²SCAN": {"on_each_member's_sign": {"agree": 7, "disagree": 0}, "on_each_pair's_order": {"agree": 17, "disagree": 0, "too_close_to_tell": 4}, "mean_difference": 0.0241, "mean_absolute_difference_as_percent_of_the_mean_size": 4.3, "mean_absolute_difference_in_changes_between_members_as_percent_of_their_mean_size": 4.3}, "LAK against r²SCAN": {"on_each_member's_sign": {"agree": 7, "disagree": 0}, "on_each_pair's_order": {"agree": 15, "disagree": 0, "too_close_to_tell": 6}, "mean_difference": -0.0156, "mean_absolute_difference_as_percent_of_the_mean_size": 3.3, "mean_absolute_difference_in_changes_between_members_as_percent_of_their_mean_size": 7.1}, "PBEsol+SOC against r²SCAN": {"on_each_member's_sign": {"agree": 7, "disagree": 0}, "on_each_pair's_order": {"agree": 17, "disagree": 0, "too_close_to_tell": 4}, "mean_difference": 0.0327, "mean_absolute_difference_as_percent_of_the_mean_size": 5.8, "mean_absolute_difference_in_changes_between_members_as_percent_of_their_mean_size": 4.4}}}]}